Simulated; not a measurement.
{"formula": "ZnGaSn2", "space_group": "P4/mmm", "property": "orbital make-up of the electronic states", "method": {"name": "r²SCAN, with Löwdin's projections of the states", "program": "our DFT code", "known_error": "In our tests on 61 crystals, our DFT code and VASP agreed within 0.05 eV on a centre and 1 point on a share nine times in ten, but another choice of orbitals often changes a share by 10 to 60% of itself, and typically moves a centre by 0.1 eV, or by 0.3 for an early metal's d and 0.7 for a metal's p."}, "notes": ["Our DFT code projects the states on free atoms' orbitals, made orthogonal by Löwdin's method, and our own script averages over energy, so counts and shares are approximate.", "A shell's centre is the mean energy of the middle 80% of its filled states, over all its element's atoms, and its marks are the means around their 10% and 90% points. Its count includes its share of the bonds, so a formally empty shell has one too.", "In our tests against measurement (in arXiv:1505.05245 and arXiv:2007.11150), r²SCAN put the d states of Zn and Cd 1.6 to 3.2 eV too high.", "Energies are from the Fermi level, and states are counted down to −17 eV. A shell may have gaps between its marks, so its centre is a mean and needn't be a level. Weight in a distant band can pull a mark far out, and the centre too.", "Densities of states are of both spins, and are converged to about 5%, except beside narrow peaks and in dips. Those at the Fermi level are averaged over about 0.1 eV, so beside a steep edge they take in its tail.", "The rest of the states lies in shells that aren't named, such as most elements' outer s, or in no orbital, as between the atoms. Most metals' empty p shells aren't projected on, so their neighbours' counts and shares take in part of that weight.", "These states are calculated without spin–orbit coupling, which would split Sn 5p.", "The remaining notes are on the crystal's structure and ground state.", "r²SCAN puts grey tin, the reference for Sn, about 0.1 eV per atom too far below white tin, the metal (against the real difference in Mehl et al., arXiv:2010.07168). So a metal's formation energy can be about 0.1 eV too high for each Sn atom, as our fit to measured intermetallics also finds, with a wide scatter. That changes its energy above the hull only where elemental Sn is a competing phase."], "structure": {"cell": {"a": 4.672, "c": 4.035}, "sites": [["Zn", "1a", 0, 0, 0], ["Ga", "1c", 0.5, 0.5, 0], ["Sn", "2e", 0, 0.5, 0.5]], "relaxed_in": "r²SCAN", "starting_structure": "a calculated one from the Alexandria database"}, "values": {"filled_shells": {"Zn 3d": {"electrons_per_atom": 10.0, "centre_eV": -7.51, "lower_mark_eV": -7.7, "upper_mark_eV": -7.2}, "Ga 4s": {"electrons_per_atom": 1.5, "centre_eV": -5.25, "lower_mark_eV": -9.7, "upper_mark_eV": -1.2}, "Ga 4p": {"electrons_per_atom": 1.9, "centre_eV": -4.36, "lower_mark_eV": -9.4, "upper_mark_eV": -0.8}, "Sn 5s": {"electrons_per_atom": 1.6, "centre_eV": -6.63, "lower_mark_eV": -10.2, "upper_mark_eV": -1.9}, "Sn 5p": {"electrons_per_atom": 2.5, "centre_eV": -3.58, "lower_mark_eV": -8.3, "upper_mark_eV": -0.6}}, "states_at_the_fermi_level_per_eV_per_atom": 0.43, "mean_states_per_eV_per_atom_in_ranges_from_the_fermi_level": {"−1.5 to 0 eV": 0.41, "−0.3 to 0 eV": 0.42, "0 to 0.3 eV": 0.45, "0 to 1.5 eV": 0.43}, "shares_at_the_fermi_level_percent": {"Sn 5p": 49, "Ga 4p": 15, "Sn 5s": 10, "Ga 4s": 7, "Zn 3d": 1, "the rest": 18}, "states_at_the_fermi_level_per_eV_per_atom_of_its_element": {"Zn 3d": 0.009, "Ga 4s": 0.12, "Ga 4p": 0.25, "Sn 5s": 0.087, "Sn 5p": 0.42}}, "ground_state": {"method": "r²SCAN", "program": "our DFT code", "energy_above_hull_meV_per_atom": 245, "magnetic_order": "none"}, "notes_on_the_results": {"notes": ["Within 1.5 eV of the Fermi level the density of states, per eV and atom and averaged over about 0.1 eV, is highest (0.48) at +1.00 eV. Within 1.5 eV of the Fermi level it is lowest (0.39) at −0.40 eV."]}, "run_times": {"this_property": ["Our DFT code, r²SCAN single point with density of states (4 atoms, 576 k-points, 3,136-point k-mesh for the density of states): 16 s on 4 vCPUs (AMD EPYC)."]}}